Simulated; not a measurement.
{"formula": "Ag2BeSnSe4", "space_group": "I-42m", "property": "piezoelectric response", "method": {"name": "r²SCAN+rVV10, from the Berry phases and stresses of strained cells, the Born charges and the vibrations at Γ, at 0 K, with the response to a field in r²SCAN", "program": "dft", "known_error": "In our tests of r²SCAN on three crystals like wurtzite, d₃₃ was 2 to 20% from the measured one, and a soft crystal's coefficients, or those whose electrons' and atoms' parts largely cancel, can be much further off."}, "notes": ["The coefficients are the independent ones of one domain, in Voigt's notation, with x along a and y in the plane of a and b. e is for a held strain, and d for a free crystal.", "The values leave out spin–orbit coupling.", "The remaining notes are on the crystal's structure and ground state.", "The ground state's two gaps alone don't show whether spin–orbit coupling has inverted the bands.", "r²SCAN+rVV10 puts Cu's and Ag's filled d levels too high, so such a compound's gap is typically 0.6 to 1.1 eV too narrow, and can close."], "caution": "Some of these results are doubtful; see the notes after them.", "structure": {"cell": {"a": 5.52, "c": 12.643}, "sites": [["Ag", "4d", 0, 0.5, 0.25], ["Be", "2a", 0, 0, 0], ["Sn", "2b", 0, 0, 0.5], ["Se", "8i", 0.2254, 0.2254, 0.1116]], "relaxed_in": "r²SCAN+rVV10", "starting_structure": "a calculated one, made by putting other elements into a structure from the Materials Project or the Crystallography Open Database and relaxing it with the learned potential PET-OMat"}, "values": {"largest_longitudinal_e_C_per_m2": null, "largest_longitudinal_d_pC_per_N": null, "largest_shear_d_pC_per_N": null, "size_of_hydrostatic_d_pC_per_N": null, "largest_longitudinal_g_mV_m_per_N": null, "largest_thickness_coupling_k2_percent": null, "largest_shear_thickness_coupling_k2_percent": null, "largest_clamped_film_e31f_C_per_m2": null, "largest_harvesting_figure_GPa": null, "e_C_per_m2": null, "d_pC_per_N": null}, "ground_state": {"method": "r²SCAN+rVV10", "program": "dft", "energy_above_hull_meV_per_atom": 54, "magnetic_order": "none"}, "notes_on_the_results": {"notes": ["The numbers that follow are only as calculated, and are too unsure to count as results. In r²SCAN+rVV10 the least direct gap is only 0.16 eV, under our limit of 0.3 eV, below which the response to a field may not be converged.", "Piezoelectric stress coefficients, with x along a and y in the plane of a and b: e₁₄ = 0.21 and e₃₆ = 0.12 C/m². Strain coefficients, for a free crystal, as calculated but too unsure to count: d₁₄ = 11.7 and d₃₆ = 3.9 pC/N.", "Elastic constants, with the atoms free and no field: C₁₁ = 69.6, C₁₂ = 53.7, C₁₃ = 50.9, C₃₃ = 89.4, C₄₄ = 18.2 and C₆₆ = 31.8 GPa.", "The longitudinal e is largest in size along (x, y, z) = (0.58, 0.58, 0.58), at +0.21 C/m². Of that, −0.73 comes from the electrons with the atoms held, and +0.94 from the atoms' shifts.", "A plate's most nearly longitudinal thickness vibration has a coupling k² of up to 0.4%, with the plate's normal along (x, y, z) = (0.56, 0.56, 0.61). Along it, the static permittivity with the cell held is 12.6, and the stiffness against stretching is 90 GPa. A shear thickness vibration's k² is too unsure to count as a result, since a small error in the forces would change it by more than a quarter.", "In a film that its substrate holds in the plane, the transverse coefficient e₃₁,f, which is the charge on its faces for a stretch in the plane, is up to 0.27 C/m² in size, with the film's normal along (x, y, z) = (0.60, 0.60, 0.53). With that normal, e₃₁,f is −0.27 C/m² for a stretch along (x, y, z) = (−0.37, −0.37, 0.85), against −0.18 for one across that. Of the −0.27, +0.91 comes from the electrons with the atoms held, and −1.18 from the atoms' shifts. The harvesting figure e₃₁,f²/ε is up to 0.6 GPa, with the normal along (x, y, z) = (0.59, 0.59, 0.54), where the film's relative permittivity is 13.0.", "In size, the largest longitudinal d is 5.2 pC/N, along (x, y, z) = (0.58, 0.58, 0.58). The largest voltage coefficient g of a plate with electrodes on its faces, which is d over the free crystal's permittivity, both along its normal, is 46.0 mV m/N, along (x, y, z) = (0.55, 0.55, 0.62). The largest shear coefficient of any cut is 11.7 pC/N in size, with the field along a, and the shear in the plane normal to the field. The crystal isn't polar, so an equal pressure on all sides gives no polarisation.", "Those oversensitive figures came out as follows: the shear k² 1.9%.", "The electrons' and the atoms' parts largely cancel, so e and the figures that follow from it are rough."]}, "run_times": {"this_property": ["r²SCAN+rVV10 finite-difference Γ-point phonons with their ground state (8 atoms, 200 k-points): 94 s on 16 vCPUs (AMD EPYC).", "r²SCAN DFPT permittivity and Born charges with their ground state (8 atoms, 200 k-points, 600-point k-mesh for the density and further k-points of its own for the field's response): 4.6 min on 4 vCPUs (Intel Xeon Platinum 8375C).", "r²SCAN+rVV10 single point with Berry-phase polarisation (8 atoms, 8×8×8 k-mesh): 95 s on 4 vCPUs (AMD EPYC).", "r²SCAN+rVV10 single point with Berry-phase polarisation, 4 runs (8 atoms, 8×8×8 k-mesh): 47 to 66 s each on 16 vCPUs (AMD EPYC), summing to 3.6 min.", "Together these used 1.8 vCPU-hours."]}}